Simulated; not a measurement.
{"material": "amorphous ZrSiO₄", "defect": "interstitial Ag", "method": "These results are calculated by density functional theory, in the hybrid HSE06 unless a key names another functional. The film is modelled by 6 periodic cells, with no surface, which were chosen from 8 for a low energy, a wide gap and few dangling bonds. First the learned potential PET-MAD-S 1.6 quenched them from the melt at about 70 K/ps, with springs to keep hot anions from pairing. r²SCAN then aged each by keeping whichever of over 100 local disturbances lowered it, and r²SCAN+rVV10 relaxed it to zero stress. Plain r²SCAN then relaxed its atoms once more. Each site is a random hollow of a cell. The film only relaxes about the defect, and isn't melted or annealed with it, so an impurity that was there during growth may be bonded otherwise. The search can move the defect by a bond or more, and to another place at each charge. Our plane-wave PAW DFT code relaxed each charge at fixed volume and spin, first in r²SCAN (500 eV) from distorted starts and from the neighbouring charges' structures, and then in HSE06 (450 eV) from the best of those, and at some sites also from the bond that two holes make in the cell with nothing added, at Γ. Spin–orbit coupling and zero-point motion are left out. Charged cells have Kumagai and Oba's correction, and vertical levels that of Gake et al., both in our own code, with the film's dielectric constants from perturbation theory in r²SCAN, at Γ in one to three of its cells. A carrier that is trapped away from the defect gets a point charge of its own, even in a neutral cell. Where such a neutral has one pair and no spin, the defect's point charge is shifted by the dipole of the ions' moves. With a distant carrier the correction is rough, and can be off by more than the error stated below.", "known_error": "In our tests, mostly on vacancies, H and main-group guests in oxides and nitrides, a site's thermodynamic level in HSE06 moved by 0.05 eV in VASP at the same structures (root mean square), by 0.2 in a cell four times as large, and by 0.2 with 60% more starts, which moved a mean of six sites by 0.1. Most hardly moved, and a few by 1 eV or more. Those starts moved HSE06's vertical levels by 0.4 eV, and formation energies in both HSE06 and r²SCAN by 0.2, apart from two sites in Si₃N₄. Where we compared them, HSE06's gaps of such cells lay from about 1.5 eV under measured ones (SiO₂ and AlN) to about 1 over (Nb₂O₅), so whether a level near an edge is in a real film's gap isn't settled.", "check_against_measurements": "In HSE06, eleven vertical levels in amorphous oxides were 0.9 eV from measured absorption, photoemission and detrapping energies (root mean square), which misses our bar of 0.6, though an absorption also has the attraction that these leave out. The error in a change was 1.2 eV, against 2.1 for predicting none. HSE06's thermodynamic levels in two silicate glasses failed against redox potentials in melts: under 80% of pairs were in order, and changes were worse than predicting none. A melt compensates each charge and these cells don't, and the errors follow the defect's charge, by about 1 eV for each unit.", "definitions": "A level is the Fermi level at which two relaxed charges are equal in energy, whatever barrier lies between them. A vertical level keeps the atoms of its first charge, and has no attraction between electron and hole. Each method's edges are its own highest filled and lowest empty levels of the same cell with nothing added. They can be tail states, and they and the film's own traps can lie on the miscoordinated atoms that a fast quench leaves. U is the level at which a charge gains an electron less that at which it loses one. It is given only at sites where every carrier is on or beside the defect, and the spin on the Ag changes in both steps with no bond between anions made or broken, so its mean needn't be the difference of the mean levels. A carrier counts as spread if under about half of it lies in a sphere of 15 atoms' volume. So small a cell can't hold a shallow, hydrogen-like state. A state with no unpaired electron is spin-restricted. Each method has its own state of each charge, which is the lowest that it found before any correction, except that one with a spread carrier has to be 0.7 eV lower to count, and one with a carrier trapped elsewhere 0.5 eV. Charges that weren't tried can be lower, as the film itself can trap further carriers. A bond is any contact within 0.45 Å of the covalent radii's sum that no third atom bridges at over 80°. But two cations, or two anions, that have two N or O neighbours in common count as bonded only if they share a filled orbital near the gap. Formation energies have the Fermi level at the method's own valence edge, and exchange atoms with fcc Ag. They leave out what the glass itself gained, where undoing the defect shows a gain. If the Ag held all the change, its formal valence would be the charge. An atom's spin or share is that in its Voronoi cell. Where a state lists contacts between the film's cations, two that have an N or O neighbour in common appear only if they share a filled orbital near the gap. A real bond can be missing from that list.", "charges_tried": ["+3", "+2", "+1", "0", "−1"], "site": "2 of 6", "place_angstrom": [0.93, 1.09, 7.85], "the_host_cells_atoms_by_number_of_bonds_in_r2scan": {"O": {"2": 32, "3": 39, "4": 1}, "Si": {"4": 18}, "Zr": {"5": 3, "6": 7, "7": 8}}, "structure_before_relaxing_made_from_the_r2scan_host": {"lattice_angstrom": [[11.028, 0.114, 0.381], [0.112, 11.26, 0.017], [0.367, 0.01, 11.612]], "positions_angstrom": {"O1": [5.9, 6.84, 2.68], "O2": [11.51, 11.15, 10.94], "O3": [-0.08, 6.08, 7.48], "O4": [7.45, 10.49, 5.19], "O5": [1.99, 9.55, 8.91], "O6": [4.42, 2.88, 4.65], "O7": [8.17, 1.47, 6.29], "O8": [6.18, 8.03, 11.2], "O9": [11.1, 9.07, 1.96], "O10": [3.85, 5.33, 5.72], "O11": [1.14, 10.84, 6.61], "O12": [5.14, 4.31, 2.47], "O13": [6.89, -0.25, 10.3], "O14": [5.23, 5.64, 10.82], "O15": [6.33, 10.91, 7.71], "O16": [4.76, 4.67, 8.41], "O17": [9.39, 10.22, 3.48], "O18": [1.28, 6.15, 5.4], "O19": [2.7, 10.31, 11.41], "O20": [9.18, 3.65, 7.45], "O21": [5.06, 1.32, 9.52], "O22": [7.92, 8.37, 1.56], "O23": [2.5, 5.04, 3.43], "O24": [4.96, 10.0, 1.11], "O25": [2.21, 4.19, 0.99], "O26": [0.69, 2.37, -0.25], "O27": [0.73, 9.95, 4.07], "O28": [0.64, 6.53, 1.48], "O29": [8.57, 1.56, 2.5], "O30": [10.12, 5.06, 4.32], "O31": [0.73, 7.97, 10.87], "O32": [3.21, 3.15, 10.12], "O33": [4.71, 0.4, 5.49], "O34": [3.58, 7.67, 10.35], "O35": [8.69, 6.06, 6.06], "O36": [5.48, 9.4, 3.85], "O37": [2.67, 9.38, 2.21], "O38": [9.8, 10.63, 6.08], "O39": [6.49, 1.42, 3.72], "O40": [2.38, 7.22, 7.5], "O41": [5.49, 8.11, 7.44], "O42": [6.31, 1.74, 0.93], "O43": [1.35, 2.84, 3.07], "O44": [0.28, 8.41, 6.22], "O45": [6.96, 8.01, 5.37], "O46": [8.93, 7.3, 3.62], "O47": [3.3, 7.43, 4.28], "O48": [8.22, 8.9, 7.86], "O49": [6.65, 3.68, 10.05], "O50": [3.56, 2.24, 7.54], "O51": [9.72, -0.35, 8.96], "O52": [9.34, 9.4, 11.16], "O53": [7.37, 5.11, 3.98], "O54": [0.77, 3.35, 5.64], "O55": [2.47, 0.75, 9.19], "O56": [6.58, 3.38, 6.86], "O57": [9.16, 0.73, 11.39], "O58": [6.99, 6.0, 8.78], "O59": [2.14, 1.23, 4.93], "O60": [10.07, 3.92, 1.77], "O61": [9.07, 3.21, 11.47], "O62": [11.26, 11.65, 2.22], "O63": [9.76, 5.94, 11.79], "O64": [7.19, 10.71, 2.08], "O65": [4.05, 1.13, 2.92], "O66": [3.71, 9.79, 6.68], "O67": [3.67, 7.16, 1.07], "O68": [7.88, 1.68, 8.68], "O69": [7.44, 4.88, 1.45], "O70": [4.62, 10.0, 9.46], "O71": [3.1, 1.89, 0.81], "O72": [10.48, 1.61, 4.68], "Si73": [2.78, 5.98, 4.74], "Si74": [9.98, 10.76, 10.54], "Si75": [8.7, 5.94, 4.43], "Si76": [4.84, 7.13, 11.24], "Si77": [7.92, 2.66, 7.37], "Si78": [7.03, 1.06, 2.18], "Si79": [4.93, 1.39, 4.27], "Si80": [2.52, 2.94, 11.58], "Si81": [6.42, 5.31, 2.64], "Si82": [0.9, 2.18, 4.51], "Si83": [8.86, 4.54, 0.78], "Si84": [5.93, 5.01, 9.49], "Si85": [1.97, 10.68, 10.0], "Si86": [0.98, 7.07, 6.77], "Si87": [5.77, 11.04, 9.24], "Si88": [3.6, 1.94, 9.15], "Si89": [0.27, 9.91, 5.64], "Si90": [10.96, 10.26, 3.03], "Zr91": [4.66, 3.81, 6.65], "Zr92": [7.49, 2.06, 10.69], "Zr93": [2.79, 0.36, 6.58], "Zr94": [4.33, 8.17, 2.81], "Zr95": [1.81, 8.16, 0.52], "Zr96": [3.41, 11.06, 1.43], "Zr97": [10.44, 4.83, 6.52], "Zr98": [10.13, 1.74, 1.04], "Zr99": [8.72, 0.71, 4.54], "Zr100": [6.85, 9.54, 0.31], "Zr101": [3.47, 3.27, 2.59], "Zr102": [7.64, 8.94, 3.62], "Zr103": [0.59, 4.82, 2.38], "Zr104": [3.64, 8.48, 8.39], "Zr105": [9.83, 7.77, 0.8], "Zr106": [5.68, 9.64, 5.95], "Zr107": [8.45, 10.87, 7.6], "Zr108": [7.38, 7.28, 7.28], "Ag109": [0.93, 1.09, 7.85]}}, "gap_in_hse06_ev": 5.5, "gap_in_r2scan_ev": 4.24, "levels": [{"charges": "+3/+2", "above_valence_edge_in_hse06_ev": 1.36, "below_conduction_edge_in_hse06_ev": 4.13, "above_valence_edge_in_r2scan_ev": 0.24, "notes_on_hse06": ["Here a carrier lies mainly on the film's atoms beyond the defect's first neighbours at charge +3, in a trap that the film has anyway or that the defect made."]}, {"charges": "+2/+1", "above_valence_edge_in_hse06_ev": 0.64, "below_conduction_edge_in_hse06_ev": 4.86, "above_valence_edge_in_r2scan_ev": 0.11}, {"charges": "+1/0", "above_valence_edge_in_hse06_ev": 4.96, "below_conduction_edge_in_hse06_ev": 0.54, "above_valence_edge_in_r2scan_ev": 4.08}, {"charges": "0/−1", "above_valence_edge_in_hse06_ev": 4.55, "below_conduction_edge_in_hse06_ev": 0.94, "above_valence_edge_in_r2scan_ev": 3.61}, {"charges": "+3/+1", "above_valence_edge_in_hse06_ev": 1.0, "below_conduction_edge_in_hse06_ev": 4.5, "above_valence_edge_in_r2scan_ev": 0.18, "notes_on_hse06": ["Here a carrier lies mainly on the film's atoms beyond the defect's first neighbours at charge +3, in a trap that the film has anyway or that the defect made."]}, {"charges": "+1/−1", "above_valence_edge_in_hse06_ev": 4.75, "below_conduction_edge_in_hse06_ev": 0.74, "above_valence_edge_in_r2scan_ev": 3.85}], "vertical_levels": [{"from_charge": "+2", "to_charge": "+1", "above_valence_edge_in_hse06_ev": 1.9, "below_conduction_edge_in_hse06_ev": 3.6}, {"from_charge": "+1", "to_charge": "+2", "above_valence_edge_in_hse06_ev": -0.41, "below_conduction_edge_in_hse06_ev": 5.9, "notes_on_hse06": ["Here it lies within the valence band."]}, {"from_charge": "0", "to_charge": "+1", "above_valence_edge_in_hse06_ev": 2.74, "below_conduction_edge_in_hse06_ev": 2.76}, {"from_charge": "0", "to_charge": "−1", "above_valence_edge_in_hse06_ev": 5.57, "below_conduction_edge_in_hse06_ev": -0.08, "notes_on_hse06": ["Here it lies within the conduction band."]}, {"from_charge": "−1", "to_charge": "0", "above_valence_edge_in_hse06_ev": 3.31, "below_conduction_edge_in_hse06_ev": 2.19}], "u_by_charge_in_hse06_ev": {"+1": 4.32, "0": -0.4}, "states_in_hse06": [{"charge": "+3", "unpaired_electrons": 0, "carriers": "some trapped elsewhere in the film", "lowest_of_the_charges_tried_at_fermi_levels": "below 1.00 eV", "formation_energy_in_r2scan_ev": -2.01, "correction_included_in_hse06_ev": 2.01, "bonds_of_the_added_Ag": "O at 2.09, O at 2.12 Å", "new_bonds_between_anions": ["O28–O31 at 1.42 Å"], "trapped_pairs": [{"what": "two holes, in a new bond", "mainly_on": [{"atom": "O28", "from_the_added_atom_angstrom": 3.9, "bonds": "O at 1.42, Zr at 2.08, Zr at 2.22 Å"}, {"atom": "O31", "from_the_added_atom_angstrom": 3.1, "bonds": "O at 1.42, Zr at 2.12, Zr at 2.34 Å"}]}], "other_minima": [{"uncorrected_energy_over_this_in_hse06_ev": 0.91, "unpaired_electrons": 2}, {"uncorrected_energy_over_this_in_hse06_ev": 1.27, "unpaired_electrons": 2, "carriers": "on or beside the defect"}, {"uncorrected_energy_over_this_in_hse06_ev": 1.54, "unpaired_electrons": 0, "carriers": "on or beside the defect"}], "unpaired_electrons_tried_in_either_method": [0, 2], "starts": {"HSE06": 4, "r²SCAN": 31}, "largest_force_ev_per_angstrom": 0.039, "relaxed_positions_of_atoms_that_moved_over_0.15_angstrom": {"O2": [11.47, 11.36, 10.97], "O5": [1.94, 9.25, 9.79], "O8": [6.28, 8.14, 11.25], "O9": [11.24, 9.09, 1.83], "O11": [1.2, 10.71, 6.61], "O14": [5.47, 5.67, 10.88], "O18": [1.26, 6.1, 5.54], "O19": [2.75, 10.75, 11.55], "O24": [5.05, 10.39, 0.82], "O28": [0.4, 6.45, 1.39], "O31": [1.08, 6.94, 11.7], "O34": [3.79, 7.63, 10.29], "O35": [8.79, 6.19, 5.97], "O37": [2.84, 9.4, 2.05], "O40": [2.22, 7.44, 7.62], "O44": [0.16, 8.37, 6.12], "O46": [9.01, 7.29, 3.39], "O51": [9.72, -0.51, 9.03], "O52": [9.63, 9.27, 11.3], "O55": [2.46, 0.63, 9.05], "O57": [9.07, 0.58, 11.46], "O63": [9.62, 5.98, 11.89], "O65": [4.13, 1.24, 3.0], "O67": [3.72, 7.3, 0.99], "O71": [3.18, 2.03, 0.93], "Si76": [5.02, 7.15, 11.25], "Si85": [1.95, 10.81, 10.15], "Zr94": [4.26, 8.06, 2.89], "Zr95": [2.12, 8.52, 0.24], "Zr96": [3.55, 11.24, 1.53], "Zr100": [6.86, 9.73, 0.3], "Zr103": [0.59, 4.64, 2.39], "Zr105": [9.66, 7.79, 1.22], "Ag109": [-0.9, 6.03, 9.46]}}, {"charge": "+2", "unpaired_electrons": 1, "carriers": "on or beside the defect", "formation_energy_in_r2scan_ev": -1.77, "correction_included_in_hse06_ev": 1.17, "bonds_of_the_added_Ag": "O at 1.98, O at 2.13, O at 2.44, O at 2.52 Å", "atoms_with_most_spin": [{"atom": "Ag109", "spin": 0.49}, {"atom": "O31", "spin": 0.26, "from_the_added_atom_angstrom": 2.0, "bonds": "Ag at 1.98, Zr at 2.05, Zr at 2.13 Å"}], "other_minima": [{"uncorrected_energy_over_this_in_hse06_ev": 0.21, "unpaired_electrons": 1}], "unpaired_electrons_tried_in_either_method": [1], "starts": {"HSE06": 2, "r²SCAN": 23}, "largest_force_ev_per_angstrom": 0.022, "relaxed_positions_of_atoms_that_moved_over_0.15_angstrom": {"O8": [6.1, 8.09, 11.33], "O18": [1.3, 6.06, 5.52], "O24": [4.99, 10.42, 0.83], "O37": [2.8, 9.29, 2.18], "O40": [2.12, 7.18, 7.83], "O46": [9.0, 7.3, 3.44], "O47": [3.25, 7.39, 4.45], "O51": [9.69, -0.48, 9.04], "O52": [9.36, 9.44, 11.35], "O53": [7.48, 5.08, 3.87], "O63": [9.88, 6.05, 11.69], "O69": [7.5, 5.05, 1.33], "Zr94": [4.29, 8.0, 2.93], "Zr105": [9.7, 7.84, 1.14], "Ag109": [0.3, 6.68, 9.49]}}, {"charge": "+1", "unpaired_electrons": 0, "carriers": "on or beside the defect", "lowest_of_the_charges_tried_at_fermi_levels": "above 1.00 eV and below 4.75 eV", "formation_energy_in_r2scan_ev": -1.66, "correction_included_in_hse06_ev": 0.43, "bonds_of_the_added_Ag": "O at 2.12, O at 2.13, O at 2.55 Å", "other_minima": [{"uncorrected_energy_over_this_in_hse06_ev": 0.09, "unpaired_electrons": 0}], "unpaired_electrons_tried_in_either_method": [0, 2], "starts": {"HSE06": 3, "r²SCAN": 23}, "largest_force_ev_per_angstrom": 0.017, "relaxed_positions_of_atoms_that_moved_over_0.15_angstrom": {"O31": [0.63, 7.94, 11.01], "O52": [9.33, 9.43, 11.32], "Zr105": [9.73, 7.82, 1.1], "Ag109": [0.08, 6.6, 9.45]}}, {"charge": "0", "unpaired_electrons": 1, "carriers": "on or beside the defect", "formation_energy_in_r2scan_ev": 2.43, "bonds_of_the_added_Ag": "Zr at 3.10 Å", "atoms_with_most_spin": [{"atom": "Ag109", "spin": 0.59}], "other_minima": [{"uncorrected_energy_over_this_in_hse06_ev": 0.08, "unpaired_electrons": 1}], "unpaired_electrons_tried_in_either_method": [1], "starts": {"HSE06": 2, "r²SCAN": 27}, "largest_force_ev_per_angstrom": 0.023, "relaxed_positions_of_atoms_that_moved_over_0.15_angstrom": {"O3": [-0.2, 6.22, 7.5], "O24": [5.04, 10.38, 0.8], "O37": [2.84, 9.32, 2.18], "Zr94": [4.29, 8.0, 2.9], "Ag109": [0.38, 3.76, 8.98]}}, {"charge": "−1", "unpaired_electrons": 0, "carriers": "on or beside the defect", "lowest_of_the_charges_tried_at_fermi_levels": "above 4.75 eV", "formation_energy_in_r2scan_ev": 6.03, "correction_included_in_hse06_ev": -0.09, "bonds_of_the_added_Ag": "Zr at 2.77 Å", "other_minima": [{"uncorrected_energy_over_this_in_hse06_ev": 0.09, "unpaired_electrons": 0}], "unpaired_electrons_tried_in_either_method": [0], "starts": {"HSE06": 3, "r²SCAN": 17}, "largest_force_ev_per_angstrom": 0.021, "relaxed_positions_of_atoms_that_moved_over_0.15_angstrom": {"O3": [-0.24, 6.37, 7.56], "O8": [6.16, 8.06, 11.35], "O13": [7.0, -0.31, 10.21], "O18": [1.23, 6.04, 5.59], "O20": [8.96, 3.69, 7.32], "O24": [5.03, 10.4, 0.79], "O30": [10.14, 5.14, 4.18], "O37": [2.85, 9.3, 2.19], "O44": [0.36, 8.45, 6.05], "O47": [3.17, 7.37, 4.4], "O55": [2.53, 0.75, 9.39], "O56": [6.42, 3.2, 6.83], "Si73": [2.68, 5.91, 4.85], "Zr94": [4.27, 7.98, 2.94], "Zr97": [10.56, 4.73, 6.95], "Ag109": [0.52, 3.52, 8.91]}}]}